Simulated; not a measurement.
{"formula": "YBi", "space_group": "P6_3/mmc", "property": "electric field gradients and quadrupole couplings", "method": {"name": "r²SCAN+rVV10", "program": "dft", "known_error": "In our tests on 74 crystals, 83 quadrupole couplings of various elements lay typically 10% from the measured ones, and within 25% four times in five, though small ones can be far off."}, "notes": ["The gradients are for atoms at rest. Vzz is the tensor's principal value of largest size. A coupling is the size of eQVzz/h, for the isotope's tabulated quadrupole moment Q (Stone, IAEA, INDC(NDS)-0833, 2021, and for Bi arXiv:2503.19488). The gradients are calculated with harder PAW data than usual, which can change the gradients at elements other than Bi by about a tenth.", "Spin–orbit coupling is left out, which can move the gradients at and beside Bi. In our tests it moved some heavy elements' by next to nothing, and Bi's in Bi₂Se₃ by over half."], "caution": "Some of these results are doubtful; see the notes after them.", "structure": {"cell": {"a": 4.422, "c": 7.563}, "sites": [["Y", "2a", 0, 0, 0], ["Bi", "2c", "1/3", "2/3", 0.25]], "relaxed_in": "r²SCAN+rVV10", "starting_structure": "a calculated one from the Alexandria database"}, "values": {"sites": {"Y": {"Vzz_1e21_V_per_m2": -4.35, "asymmetry": 0.0}, "Bi": {"Vzz_1e21_V_per_m2": 2.45, "asymmetry": 0.0, "Vzz_axis": "along c", "isotope": "209Bi", "quadrupole_coupling_size_MHz": 25.0, "highest_NQR_line_MHz": 4.16}}}, "ground_state": {"method": "r²SCAN+rVV10", "program": "dft", "energy_above_hull_meV_per_atom": 65, "magnetic_order": "none"}, "notes_on_the_results": {"notes": ["By Löwdin's projections, Bi's p orbital along the axis of Vzz holds 1.34 electrons, and the two across it 1.32 each on average. These counts move charge from anions to cations, so they compare only between sites with like neighbours, and to about 0.03 electron. In our tests an imbalance of under 0.2 electron followed the gradient poorly.", "At Y, a coarser mesh of k-points may change the gradient by up to a quarter, or by 0.04 × 10²¹ V/m² where it is small.", "The remaining notes are on the crystal's structure and ground state.", "The crystal lies 65 meV per atom above another structure of this formula, one from the Materials Project in space group Fm-3m.", "Spin–orbit coupling takes the ground state's density of states at the Fermi level from 0.14 to 0.17 per eV per atom."]}, "run_times": {"this_property": ["r²SCAN+rVV10 single point with electric field gradients, 2 runs (4 atoms, 800 eV cutoff): 13 s (9,375 k-points) and 13 s (3,971 k-points) on 16 vCPUs (AMD EPYC).", "r²SCAN+rVV10 single point (4 atoms, 2,025 k-points): 17 s on 4 vCPUs (Intel Xeon).", "Together these used 8.1 vCPU-minutes."]}}